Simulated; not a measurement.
{"formula": "VPd5Cu4", "space_group": "Pmma", "property": "magnetic moments under pressure", "method": {"name": "r²SCAN, from cells of slightly less and more volume with the shape and atoms relaxed, at 0 K", "program": "dft", "known_error": "In our tests of r²SCAN on three strongly magnetic metals, the net moment's fall with pressure was within 12% of the measured one in two of them, but three times too small in YFe₂, and in 29 crystals whose d ln m/d ln V was 1 or more, another meta-GGA found no magnetic order in half, and typically differed by a factor of two in the rest."}, "notes": ["The remaining notes are on the crystal's structure and ground state.", "r²SCAN can give a metal moments that are too large, or that the real one lacks, and can choose the wrong order."], "caution": "Some of these results are doubtful; see the notes after them.", "structure": {"cell": {"a": 4.331, "b": 14.206, "c": 4.387}, "sites": [["V", "2e", 0.25, 0, 0.2128], ["Pd", "2f", 0.25, 0.5, 0.7186], ["Pd", "4k", 0.25, 0.1026, 0.7133], ["Pd", "4k", 0.25, 0.3011, 0.7162], ["Cu", "4k", 0.25, 0.2042, 0.2086], ["Cu", "4k", 0.25, 0.4012, 0.2131]], "relaxed_in": "r²SCAN", "starting_structure": "a calculated one from the Alexandria database"}, "values": {"log_moment_slope_with_log_volume": 1.38, "hydrostatic_bulk_modulus_GPa": 172}, "ground_state": {"method": "r²SCAN", "program": "dft", "energy_above_hull_meV_per_atom": 23, "magnetic_order": "antiferromagnetic"}, "notes_on_the_results": {"notes": ["With 2% less and more volume (steps of 0.02 in ln V), and the shape and atoms relaxed, in the same magnetic order, the pressure changes by +3.62 and −3.26 GPa, which is a bulk modulus of 172 GPa. Each 1% of volume changes a by 0.35%, b by 0.24% and c by 0.41%.", "The integral of the spin density's size, which is 0.22 μB per atom, changes by −2.77% when squeezed and by +2.74% when stretched, so d ln m/d ln V is 1.38.", "In this method a strain lowers the structure's energy, so it is mechanically unstable, and these results are for it with its symmetry kept.", "The remaining notes are on the crystal's structure and ground state.", "The crystal's relaxation began in space group P4/mmm with 10 atoms in the primitive cell, and didn't keep that symmetry.", "Against the structure on which the magnetic orders were first compared, the lowest one's relaxation strains the crystal by up to 3.0% and shifts atoms by up to 0.18 Å."]}, "run_times": {"this_property": ["r²SCAN relaxation in a fixed cell, 6 runs (40 atoms, 180 k-points, spin-polarised): from 2.8 min (1 step) to 9.2 min (4 steps) on 16 vCPUs (Intel Xeon), summing to 33 min."]}}